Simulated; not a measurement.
{"formula": "TlI3", "space_group": "Pnma", "property": "Bader charges", "method": {"name": "r²SCAN+rVV10, with Bader's analysis of the density", "program": "our DFT code", "known_error": "In our tests on over 100 crystals, our DFT code's and VASP's mean charges of an element differed by 0.01 e in the median, and by about 0.3 e at most, in perchlorates, where our DFT code's match a calculation with all the electrons."}, "notes": ["Sites are numbered by element in the order of the structure's list, and are given only where an element's atoms differ by 0.05 e or more.", "A Bader charge is not an oxidation state: in a salt it's usually smaller, and in an alloy it also counts how the atoms share the space.", "Our own script averages the atoms' charges, and gives any maximum of the density on a bond between two like atoms of a non-metal or metalloid to those atoms.", "The values leave out spin–orbit coupling.", "The remaining notes are on the crystal's structure and ground state.", "The gap of a halide in r²SCAN+rVV10 is typically 25 to 35% too narrow, by our tests.", "With spin–orbit coupling a gap in r²SCAN+rVV10 is usually too narrow, so it needn't be nearer the real one than the gap without."], "values": {"mean_charges_e": {"Tl": 0.65, "I": -0.22}, "charges_of_unlike_sites_e": {"I1": 0.0, "I2": -0.39, "I3": -0.25}, "mean_basin_volumes_Å3": {"Tl": 32.4, "I": 41.7}}, "structure": {"cell": {"a": 10.451, "b": 6.35, "c": 9.499}, "sites": [["Tl", "4c", 0.1682, 0.25, 0.0251], ["I", "4c", 0.1239, 0.25, 0.5421], ["I", "4c", 0.3497, 0.25, 0.3423], ["I", "4c", 0.4153, 0.25, 0.7633]], "relaxed_in": "r²SCAN+rVV10", "starting_structure": "a calculated one from the Materials Project"}, "ground_state": {"method": "r²SCAN+rVV10", "program": "our DFT code", "energy_above_hull_meV_per_atom": 0, "magnetic_order": "none"}, "run_times": {"this_property": ["Our DFT code, r²SCAN+rVV10 single point with Bader charges (16 atoms, 60 k-points): 22 s on 16 vCPUs (AMD EPYC)."]}}